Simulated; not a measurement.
{"film": "amorphous InGaZnO₄ (cooled at 3 K/ps)", "defect": "one H in an oxygen vacancy", "method": "Plane-wave PAW DFT in VASP 6.6.1, with the potentials In_d, Ga_d_GW, Zn, O and H, at 450 eV, in a periodic amorphous cell of about 72 metal atoms, made self-consistent at the one k-point (¼, ¼, ¼). Each run begins with a rough one in PBEsol, which in a charged cell gives a BRMIX warning, as it starts from neutral atoms. Every run is a single point at a structure that r²SCAN relaxed in our DFT code, in a cell that a learned potential had quenched. A defect's structure is a minimum from a search about one site. It needn't be the lowest there, nor its charge the stable one. The cell has one defect for about 100 O, and a uniform background cancels any charge. Its O are matched to the perfect film's by the least movement, which also names any vacant site, and a distance from the defect is from the nearest of that site and its H. r²SCAN and LAK are meta-GGAs, and HSE06 is a screened hybrid. A hyperfine coupling, as ESR or ENDOR sees it, is between the cell's one unpaired electron and a nucleus, with the atoms at rest, scalar relativity and no spin–orbit coupling. It has an isotropic (Fermi contact) part and a dipolar one, and its principal values include both. The core's polarisation is included for O, and left out for the metals. The nuclear g-factors are 5.586 for ¹H, −0.758 for ¹⁷O, 1.231 for ¹¹⁵In, 1.344 for ⁶⁹Ga and 0.350 for ⁶⁷Zn, from PySCF's table. An atom's spin is that within its own sphere, so the atoms' spins add up to less than one, and H's small sphere holds only about 37% of a neutral H atom's. The spread is the share of the atoms over which the spin lies, by the participation ratio of their spins' sizes. The pattern's standard deviation is that in field of all the ESR lines together, resolved splittings included, from the couplings of all the cell's In, Ga and H, taken as those isotopes, over all directions, at a g of 2 and in a much greater field. It isn't one line's width, and where one nucleus gives most of it, ESR may see separate lines. In, Ga and Zn count as bonded to O within 2.65, 2.35 and 2.5 Å, and to H within 2.45, 2.2 and 2.25, and H to O within 1.3.", "film's_making": "The film is modelled by 8 cubic, periodic and stoichiometric cells of 168 atoms, with no surface and no hydrogen of their own. A learned potential cooled each from a melt, at 3 K/ps from 1,900 to 700 K, at no pressure. r²SCAN relaxed the cells to zero pressure, though a cube keeps a shear stress of about 1 GPa, and aged them: it put a vacancy (neutral, and +2) or a proton at each O, or a hydride beside each metal atom, relaxed, undid that and relaxed again, and kept any form that was over 0.04 eV lower with no O–O or metal–metal bond. A wider search can still find lower ones. A sputtered or ALD film isn't made so, and its structure may differ.", "known_errors": "Such a form is almost never the stable one, and many sites have none. Of about 2,100, 99% lay over the mean of the two neighbouring charges in HSE06, and a neutral H atom by 1.7 to 3.2 eV. In eight small radicals in r²SCAN, each element's largest principal values were on average within 3% of those of PySCF with all electrons. In another, whose spin lies in a p orbital of O, r²SCAN's isotropic part there was 50% too large, and HSE06's 4%. At a Zn with spin in its d shell, the core's term that is left out can exceed the isotropic coupling. In six defects' cells in r²SCAN, four k-points moved the largest isotropic coupling by at most 3%, though in three the gap closed, so a larger cell, which wasn't tried, might not hold the electron so. LAK's and HSE06's values are at r²SCAN's structure, and would differ at their own. No second code has repeated a film.", "lab_check": "Against the largest principal values at ten nuclei, of interstitial Zn in ZnSe, H in CaF₂, muonium in MgO and the radicals ZnH, GaO and InO, HSE06's median miss was 5%, with eight within 30%, which passes our bars of 15% and three quarters. r²SCAN's was 5%, and LAK's 6%. But the only Ga and In among them, in GaO and InO, were 46 and 68% too small in HSE06, 30 and 44% in r²SCAN, and 10 and 12% in LAK. We found no measured coupling of a vacancy, or in a film.", "series": "Hyperfine couplings: single H atoms in oxygen vacancies in amorphous InGaZnO₄ (cooled at 3 K/ps)", "cell": {"name": "cell 2, site 154", "atoms_with_no_defect": "In24 Ga24 Zn24 O96", "side_Å": 12.95, "film's_density_g/cm³": 5.88}, "charge": "0", "hydrogen_is": "H on metal", "metals_about_the_vacant_site_in_the_perfect_film": "InGa2", "atoms_within_4_Å_of_the_defect_or_described_below,_by_their_numbers_in_this_cell,_xyz_in_Å": "the vacant site: 0.28 0.07 0.28; H 167: 0.00 0.00 0.00; Ga 42: -0.26 -1.66 -0.07; Ga 31: -0.58 1.36 -1.32; In 16: 1.93 0.67 1.98; O 153: -2.30 0.97 -0.86; O 146: 1.40 -2.34 -0.58; O 74: -1.44 -1.98 -1.41; O 85: 1.58 -1.39 2.33; O 150: 3.28 0.42 0.45; O 99: 0.05 0.84 -2.92; O 112: -1.64 -0.35 2.60; In 4: -2.76 0.63 1.17; O 131: 1.49 2.66 1.41; O 93: -0.70 -2.85 1.28; O 91: -0.30 3.09 -0.88; O 141: 0.71 0.75 3.77; In 2: 3.53 -1.37 -0.57; Ga 30: 1.31 -2.35 -2.52; Zn 64: 1.98 -3.09 1.40; In 10: -3.31 -0.89 -1.59; O 164: -2.05 2.90 1.47; O 105: -3.76 -1.13 0.42; In 5: 4.49 -2.04 -3.97; O 156: 1.24 -4.03 -3.45", "about_this_form": ["This form is a separate and much higher structure, and not the next lower charge's form with one electron fewer.", "In r²SCAN this form's highest filled level lies over the conduction edge or within 0.3 eV of it, so in a larger cell the band may take its electrons."], "electrons": "one more than O²⁻, OH⁻, H⁻ and H₂ need", "spin's_spread": {"r²SCAN": 0.027, "LAK": 0.026, "HSE06": 0.022}, "atom_with_the_most_spin_in_its_sphere": {"r²SCAN": "Ga 30", "LAK": "Ga 30", "HSE06": "Ga 30"}, "nuclei,_which_are_any_H_and_the_atoms_with_the_most_spin_or_contact_density": [{"nucleus": "¹H of atom 167", "neighbours_(and_how_many_O_each_metal_has)": "Ga at 1.68 Å (3 O), Ga at 1.98 Å (3 O); nearest O at 2.64 and 2.79 Å", "spin_in_s,_p_and_d": {"r²SCAN": "0.002 0.000 0.000", "LAK": "0.002 0.000 0.000", "HSE06": "0.002 0.000 0.000"}, "isotropic_coupling_MHz": {"r²SCAN": 9.6, "LAK": 8.0, "HSE06": 8.3}, "principal_values_MHz": {"r²SCAN": [8.4, 8.7, 11.8], "LAK": [6.7, 7.0, 10.3], "HSE06": [6.9, 7.2, 10.7]}}, {"nucleus": "⁶⁹Ga of atom 30", "neighbours": "O at 1.85, 1.92 and 1.94 Å; nearest metal Ga at 2.99 Å", "from_the_defect_Å": 3.69, "in_the_perfect_film": "O at 1.82, 1.83, 1.83 and 1.93 Å; nearest metal Zn at 3.14 Å", "moved_from_there_Å": 3.06, "spin_in_s,_p_and_d": {"r²SCAN": "0.191 0.103 0.000", "LAK": "0.205 0.105 -0.002", "HSE06": "0.210 0.106 0.004"}, "isotropic_coupling_MHz": {"r²SCAN": 3831, "LAK": 4175, "HSE06": 4167}, "principal_values_MHz": {"r²SCAN": [3768, 3770, 3954], "LAK": [4105, 4107, 4313], "HSE06": [4100, 4102, 4299]}}, {"nucleus": "¹⁷O of atom 156", "neighbours_(and_how_many_O_each_metal_has)": "Ga at 1.88 Å (4 O), Ga at 1.92 Å (3 O), Ga at 1.96 Å (5 O)", "from_the_defect_Å": 5.45, "in_the_perfect_film": "Ga at 1.82 Å (4 O), Ga at 1.87 Å (5 O), Zn at 1.93 Å (4 O)", "moved_from_there_Å": 0.24, "spin_in_s,_p_and_d": {"r²SCAN": "0.010 0.052 0.000", "LAK": "0.010 0.058 0.000", "HSE06": "0.011 0.055 0.000"}, "isotropic_coupling_MHz": {"r²SCAN": -92, "LAK": -94, "HSE06": -101}, "principal_values_MHz": {"r²SCAN": [-81, -82, -114], "LAK": [-84, -84, -116], "HSE06": [-89, -89, -124]}}, {"nucleus": "¹⁷O of atom 146", "neighbours_(and_how_many_O_each_metal_has)": "Ga at 1.87 Å (3 O), Ga at 1.94 Å (3 O), Zn at 2.21 Å (4 O), In at 2.34 Å (5 O)", "from_the_defect_Å": 2.79, "in_the_perfect_film": "Ga at 1.86 Å (4 O), Zn at 1.98 Å (4 O), Zn at 2.13 Å (4 O), In at 2.23 Å (5 O)", "moved_from_there_Å": 0.36, "spin_in_s,_p_and_d": {"r²SCAN": "0.007 0.039 0.000", "LAK": "0.007 0.043 0.000", "HSE06": "0.008 0.041 0.000"}, "isotropic_coupling_MHz": {"r²SCAN": -68.2, "LAK": -69.0, "HSE06": -76.7}, "principal_values_MHz": {"r²SCAN": [-59.7, -60.2, -84.6], "LAK": [-60.5, -60.8, -85.6], "HSE06": [-67.4, -68.1, -94.5]}}, {"nucleus": "¹¹⁵In of atom 2", "neighbours": "O at 2.04, 2.07, 2.09, 2.11 and 2.34 Å; nearest metal Zn at 3.04 Å", "from_the_defect_Å": 3.65, "in_the_perfect_film": "O at 2.06, 2.07, 2.09, 2.19 and 2.23 Å; nearest metal Zn at 3.00 Å", "moved_from_there_Å": 0.11, "spin_in_s,_p_and_d": {"r²SCAN": "0.006 0.001 0.000", "LAK": "0.006 0.001 0.000", "HSE06": "0.007 0.001 0.000"}, "isotropic_coupling_MHz": {"r²SCAN": 190, "LAK": 161, "HSE06": 189}, "principal_values_MHz": {"r²SCAN": [187, 188, 194], "LAK": [159, 159, 165], "HSE06": [186, 188, 193]}}, {"nucleus": "¹¹⁵In of atom 5", "neighbours": "O at 2.08, 2.12, 2.13, 2.15, 2.22 and 2.25 Å; nearest metal Ga at 2.93 Å", "from_the_defect_Å": 6.33, "in_the_perfect_film": "O at 2.06, 2.14, 2.17, 2.22, 2.23 and 2.23 Å; nearest metal Ga at 2.91 Å", "moved_from_there_Å": 0.32, "spin_in_s,_p_and_d": {"r²SCAN": "0.005 0.001 0.000", "LAK": "0.004 0.001 0.000", "HSE06": "0.005 0.001 0.000"}, "isotropic_coupling_MHz": {"r²SCAN": 147, "LAK": 119, "HSE06": 135}, "principal_values_MHz": {"r²SCAN": [146, 146, 150], "LAK": [117, 118, 122], "HSE06": [133, 134, 138]}}, {"nucleus": "¹¹⁵In of atom 10", "neighbours": "O at 2.08, 2.11, 2.11, 2.16, 2.23 and 2.35 Å; nearest metal In at 3.20 Å", "from_the_defect_Å": 3.78, "in_the_perfect_film": "O at 2.07, 2.10, 2.16, 2.19, 2.21 and 2.31 Å; nearest metal In at 3.16 Å", "moved_from_there_Å": 0.08, "spin_in_s,_p_and_d": {"r²SCAN": "0.003 0.001 0.000", "LAK": "0.002 0.001 0.000", "HSE06": "0.003 0.001 0.000"}, "isotropic_coupling_MHz": {"r²SCAN": 86.5, "LAK": 68.6, "HSE06": 71.5}, "principal_values_MHz": {"r²SCAN": [85.4, 85.6, 88.4], "LAK": [67.4, 67.6, 70.7], "HSE06": [70.3, 70.4, 73.6]}}], "ESR_pattern's_standard_deviation_mT": {"whole": {"r²SCAN": 156.1, "LAK": 168.6, "HSE06": 168.7}, "without_the_nucleus_that_adds_most": {"r²SCAN": 30.9, "LAK": 24.5, "HSE06": 27.3}}, "run_times": ["r²SCAN single point with spin, and hyperfine couplings, in VASP (168 atoms): 3,013 s on 16 vCPUs (AMD EPYC).", "LAK single point with spin, and hyperfine couplings, in VASP (168 atoms): 2,748 s on 16 vCPUs (AMD EPYC).", "HSE06 single point with spin, and hyperfine couplings, in VASP (168 atoms): 3,729 s on 32 vCPUs (AMD EPYC)."]}